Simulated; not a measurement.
{"formula": "Na4CrO4", "space_group": "P-1", "property": "magnetic ground state among collinear orders", "method": {"name": "r²SCAN+U (U = 1 eV on Cr)", "program": "dft", "known_error": "On oxides and halides with a U in our tests, it told rightly whether a magnet has a net moment or is an antiferromagnet in 158 of 184, missed measured ordered moments by 0.3 μB on average, and gave an order to 10 of 11 that really have none. Its competing phases and elements may have used one too. Put on one zero, their energies agreed within 0.13 meV per atom in nine of ten, but about one magnetic run in fifty ended in another state."}, "notes": ["The moments are spins alone, and a site's is that within a sphere whose radius is about 0.4 of its atom's shortest bond.", "In our tests on oxides, the gap in r²SCAN with a U missed measured ones by 0.5 eV on average, and was about as often too wide as too narrow."], "caution": "Some of these results are doubtful; see the notes after them.", "values": {"magnetic_order": "ferromagnetic", "kind_of_order_is_decided_in_this_method": false, "net_moment_μB_per_formula_unit": 2.0, "magnetisation_T": 0.19, "site_moments_μB": {"Cr": 1.51}, "list_of_orders": [{"order": "spins opposed in all of the Cr–Cr pairs at 4.89 Å, all at 5.22 Å and all at 5.24 Å", "energy_meV_per_magnetic_atom": -0.2}, {"order": "spins opposed in all of the Cr–Cr pairs at 4.89 Å, none at 5.22 Å and all at 5.24 Å", "energy_meV_per_magnetic_atom": -0.2}, {"order": "spins opposed in all of the Cr–Cr pairs at 4.89 Å, all at 5.22 Å and none at 5.24 Å", "energy_meV_per_magnetic_atom": -0.2}, {"order": "spins opposed in all of the Cr–Cr pairs at 4.89 Å, none at 5.22 Å and none at 5.24 Å", "energy_meV_per_magnetic_atom": -0.2}, {"order": "parallel spins", "energy_meV_per_magnetic_atom": 0}]}, "structure": {"cell": {"a": 5.67, "b": 5.671, "c": 8.577, "alpha": 81.13, "beta": 71.39, "gamma": 68.27}, "sites": [["Na", "2i", 0.0203, 0.266, 0.4335], ["Na", "2i", 0.1044, 0.7333, 0.1814], ["Na", "2i", 0.2588, 0.2459, 0.0134], ["Na", "2i", 0.4483, 0.2411, 0.6025], ["Cr", "2i", 0.344, 0.7202, 0.7565], ["O", "2i", 0.1379, 0.5292, 0.8034], ["O", "2i", 0.2047, 0.9727, 0.6229], ["O", "2i", 0.3372, 0.4725, 0.3614], ["O", "2i", 0.3497, 0.8475, 0.9293]], "relaxed_in": "r²SCAN+U (U = 1 eV on Cr)", "starting_structure": "a calculated one from the Materials Project"}, "ground_state": {"method": "r²SCAN+U", "program": "dft", "energy_above_hull_meV_per_atom": 0}, "notes_on_the_results": {"notes": ["By their coarse meshes of k-points, the list's energies can be several meV off.", "The lowest orders that were compared lie within 1 meV per magnetic atom of each other, so in this method the crystal would order only below about 10 K, if at all, unless other pairs of spins couple more strongly.", "The magnetic order is undecided, since the lowest states are too close to rank with confidence. One of them has opposed spins and no net moment, and the values are for another.", "No state is clearly lower than this one, of those found from 17 collinear starts. The list's distances and energies, per Cr, are from rougher runs with fewer k-points, on the structure relaxed from parallel spins. With the full k-points, and relaxed only where that promised a gain, the best other state lies 0.2 meV per Cr lower. That is so slight that parallel spins are shown by convention. The gap depends on the order: in r²SCAN+U and on the same k-points, another state, with opposed spins and no net moment, has a gap that is 0.12 eV wider. In the rougher runs, an opposed order at +0.1 meV per Cr has a gap in r²SCAN+U that is 0.17 eV wider than parallel spins'. The list leaves out further states, from +0.3 up.", "The electrons with a U may settle in several states, and this is the lowest that a search found in this cell."]}}